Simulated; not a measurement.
{"formula": "Cr2Te2ICl", "space_group": "Pmm2", "property": "relaxed structure and formation energy", "method": {"name": "r²SCAN+rVV10", "program": "dft", "known_error": "On layered crystals in our tests, it missed measured formation enthalpies by 0.08 eV per atom and volumes by 1.9% on average. Its competing phases and elements may have used any of our builds. Put on one zero, their energies agreed within 0.13 meV per atom in nine of ten, but about one magnetic run in fifty ended in another state."}, "notes": ["A learned potential took the relaxation's first steps, and DFT finished it. No distortion of lower symmetry was looked for, except any that an order of spins or orbitals brings, so the crystal may be unstable against one.", "The values with spin–orbit coupling rest on a further run, with no atom moved and the spins started along c. All the others leave it out.", "The hull is built from a list of measured and predicted phases of these elements, in the same method. Most of those were relaxed by a learned potential and then loosely by DFT, which in a few left the potential's cell as it was.", "In our tests the cohesive energies of 22 transition metals missed by 0.4 eV per atom on average, and a compound carries its elements' errors in proportion.", "The states at the Fermi level are averaged over about 0.1 eV.", "A label such as Cr1 counts that element's sites, in the structure's order.", "Our list of phases has no other structure of this formula, so none was compared.", "Without a U, r²SCAN+rVV10 can turn an insulating oxide or halide with moments into a metal.", "r²SCAN+rVV10 can give a metal moments that are too large, or that the real one lacks, and can choose the wrong order.", "r²SCAN's large moments on Cr made several metals' volumes over 5% too large in our tests."], "caution": "Some of these results are doubtful; see the notes after them.", "values": {"formation_energy_eV_per_atom": -0.715, "energy_above_hull_meV_per_atom": 37, "cohesive_energy_eV_per_atom": 3.26, "band_gap_eV": 0.0, "states_at_fermi_level_per_eV_per_atom": 0.18, "unenhanced_sommerfeld_coefficient_mJ_per_K2_per_mol_of_atoms": 0.42, "density_g_per_cm3": 5.29, "volume_Å3_per_atom": 27.3, "magnetic_order": "ferromagnetic", "kind_of_order_is_decided_in_this_method": false, "net_moment_μB_per_formula_unit": 6.1, "formation_energy_with_spin_orbit_eV_per_atom": -0.709, "band_gap_with_spin_orbit_eV": 0.0, "states_at_fermi_level_with_spin_orbit_per_eV_per_atom": 0.19, "dimensions_of_bonding": 2, "is_polar": true, "nearest_neighbours_Å": {"Cr–Cl": 2.43, "Cr–I": 2.7, "Cr–Te": 2.71}, "neighbours": {"Cr1": "2 Cl at 2.43 Å (102° apart) and 4 Te (2 at 2.72 and 2 at 2.77 Å) [CrCl₂Te₄ octahedron, angles 83 to 102°]", "Cr2": "2 I at 2.70 Å and 4 Te (2 at 2.71 and 2 at 2.76 Å) [CrI₂Te₄ octahedron, angles 84 to 96°]", "Te1": "4 Cr (2 at 2.71 and 2 at 2.77 Å)", "Te2": "4 Cr (2 at 2.72 and 2 at 2.76 Å)", "I": "2 Cr at 2.70 Å (89° apart)", "Cl": "2 Cr at 2.43 Å (102° apart)"}, "shortest_distances_of_other_pairs_Å": {"Cr–Cr": 3.78}, "lowest_mixture_of_other_formulas": [{"formula": "CrTeI", "space_group": "F-43m", "share_of_atoms": 0.5, "formation_energy_eV_per_atom": -0.544, "structure_is_from": "our own calculations"}, {"formula": "Cr2Te3", "space_group": "P-31c", "share_of_atoms": 0.278, "formation_energy_eV_per_atom": -0.454, "structure_is_from": "the Materials Project"}, {"formula": "CrCl3", "space_group": "R-3", "share_of_atoms": 0.222, "formation_energy_eV_per_atom": -1.594, "structure_is_from": "the Materials Project"}], "energy_above_that_mixture_meV_per_atom": 37}, "structure": {"cell": {"a": 3.778, "b": 5.461, "c": 7.938}, "sites": [["Cr", "1a", 0, 0, 0], ["Cr", "1d", 0.5, 0.5, 0.2994], ["Te", "1b", 0, 0.5, 0.0551], ["Te", "1c", 0.5, 0, 0.2472], ["I", "1b", 0, 0.5, 0.5429], ["Cl", "1c", 0.5, 0, 0.8077]], "relaxed_in": "r²SCAN+rVV10", "before_relaxation": {"source": "a calculated one, made by putting other elements into a structure from the Materials Project or the Crystallography Open Database and relaxing it with the learned potential PET-OMat", "space_group": "Pmm2", "cell": {"a": 3.791, "b": 5.491, "c": 8.96}, "sites": [["Cr", "1a", 0, 0, 0], ["Cr", "1d", 0.5, 0.5, 0.271], ["Te", "1b", 0, 0.5, 0.0545], ["Te", "1c", 0.5, 0, 0.2169], ["I", "1b", 0, 0.5, 0.4874], ["Cl", "1c", 0.5, 0, 0.8288]]}}, "notes_on_the_results": {"notes": ["The crystal's relaxation moved far from the starting structure.", "Through its 4 Te and 2 Cl, Cr1 shares edges with 6 Cr, and corners with 2 Cr (Cr–Te–Cr 162°). Through its 4 Te and 2 I, Cr2 shares edges with 6 Cr, and corners with 2 Cr (Cr–Te–Cr 163°).", "The strongest bonds, judged by their lengths, form layers, and the shortest contact between those is I–Cl at 3.93 Å.", "The formation energy is relative to antiferromagnetic bcc Cr, trigonal Te, solid I₂ and Cl₂ molecules.", "The magnetic order is undecided, since the lowest states are too close to rank with confidence.", "It has no gap, as the valence and conduction bands overlap, by at least 0.51 eV.", "With spin–orbit coupling it has no gap, as the valence and conduction bands, of both spins together, overlap by at least 0.26 eV. Without it there is none, as they overlap by at least 0.29 eV. The two overlaps come from different k-points, so a change in them needn't all be the coupling's."]}, "run_times": {"relaxation_and_ground_state": ["r²SCAN+rVV10 single point, 11 runs (6 atoms, spin-polarised): from 11 s (48 k-points) to 21 s (256 k-points, light settings) on 4 vCPUs (AMD EPYC), summing to 3.0 min.", "r²SCAN+rVV10 single point, 11 runs (spin-polarised, light settings): from 8 s (12 atoms, 112 k-points) to 20 s (24 atoms, 56 k-points) on 16 vCPUs (AMD EPYC), summing to 2.4 min.", "r²SCAN+rVV10 relaxation, 5 runs (spin-polarised): from 20 s (6 atoms, 240 k-points, 5 steps) to 46 s (12 atoms, 280 k-points, 5 steps) on 16 vCPUs, summing to 2.6 min.", "r²SCAN+rVV10 single point with band energies, 4 runs (6 atoms, 560 k-points, spin-polarised): from 17 s (bands at 14 k-points) to 36 s (bands at 730 k-points) on 16 vCPUs (AMD EPYC), summing to 93 s.", "r²SCAN+rVV10 single point with density of states (6 atoms, 128 k-points, 1,024-point k-mesh for the density of states, spin-polarised): 17 s on 16 vCPUs (Intel Xeon).", "r²SCAN+rVV10+SOC single point with density of states (6 atoms, 128 k-points, 1,024-point k-mesh for the density of states): 35 s on 16 vCPUs (AMD EPYC).", "r²SCAN+rVV10+SOC single point with band energies (6 atoms, 128 k-points, bands at 21 k-points): 14 s on 16 vCPUs (AMD EPYC).", "Together these used 2.2 vCPU-hours."]}}